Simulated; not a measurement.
{"formula": "CaNi3B2", "space_group": "P6/mmm", "property": "plasma frequency and Fermi velocity", "method": {"name": "r²SCAN", "program": "The DFT code and BoltzTraP2 26.3.1", "known_error": "In our tests on 28 metals, its plasma frequencies missed the measured ones by 13% in the median and were mostly too high, most of all in the magnets Fe and FeSn, at 1.7 and 2.6 times the measured."}, "notes": ["BoltzTraP2 interpolated the bands from 252 irreducible k-points. The sums over the Fermi surface are at 300 K, without spin–orbit coupling. The plasma frequency is Drude's, unscreened. All electrons are taken to have one mean free path λ, which isn't calculated. Correlations that make electrons heavier are left out."], "caution": "The crystal's structure or ground state is in some doubt; see the notes after the results.", "structure": {"cell": {"a": 4.998, "c": 3.027}, "sites": [["Ca", "1a", 0, 0, 0], ["Ni", "3g", 0.5, 0, 0.5], ["B", "2c", "1/3", "2/3", 0]], "relaxed_in": "r²SCAN", "starting_structure": "a calculated one from the Alexandria database"}, "values": {"plasma_frequency_eV": 4.29, "rms_fermi_velocity_1e5_m_per_s": 4.27, "resistivity_times_mean_free_path_1e-16_ohm_m2": 13.8, "lowest_plasma_frequency_eV": 2.83, "highest_plasma_frequency_eV": 6.26, "resistivity_times_mean_free_path_along_best_axis_1e-16_ohm_m2": 8.19, "resistivity_times_mean_free_path_along_worst_axis_1e-16_ohm_m2": 20.9}, "ground_state": {"method": "r²SCAN", "program": "dft", "energy_above_hull_meV_per_atom": 30, "magnetic_order": "none"}, "notes_on_the_results": {"notes": ["The plasma frequency is 2.83 eV in the ab plane and 6.26 along c, with a root mean square of 4.29. On their own k-mesh, these sums have 0.42 states per eV and atom at the Fermi level.", "The resistivity times λ is 20.9 × 10⁻¹⁶ Ω m² in the ab plane and 8.19 along c, with a harmonic mean of 13.8.", "The remaining notes are on the crystal's structure and ground state.", "Another structure of this formula, one built by analogy with a form of MgNi₃B₂, in space group P6_422, lies 9 meV per atom below the crystal."]}, "run_times": {"this_property": ["r²SCAN single point with band energies, 3 runs (6 atoms, 832 k-points): from 7 s (bands at 112 k-points) to 12 s (bands at 320 k-points) on 4 vCPUs (AMD EPYC), summing to 27 s.", "BoltzTraP2, band interpolation and Boltzmann transport, 2 runs (6 atoms): 6 s (4 bands, 112 irreducible k-points) and 6 s (5 bands, 252 irreducible k-points) on 4 vCPUs (AMD EPYC).", "Together these used 2.6 vCPU-minutes."]}}